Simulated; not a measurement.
{"formula": "SrCO3", "space_group": "Pnma", "property": "elastic stiffness", "method": {"name": "r²SCAN, from the stresses under strains of about 1% with the atoms relaxed, at 0 K", "program": "dft", "known_error": "In our tests of r²SCAN on semiconductors and insulators without moments, the bulk modulus was typically 6% from the measured one (167 crystals), and the shear modulus 4%, mostly too high (57)."}, "notes": ["The constants are the independent ones, in Voigt's notation, with x along a and y in the plane of a and b.", "The first three moduli are a polycrystal's, as Hill's means of Reuss's and Voigt's bounds, and they give the sound speeds and the Debye temperature. The hydrostatic bulk modulus is a single crystal's, in the limit of zero pressure. The minimum conductivity is Cahill's estimate of what vibrations alone would carry in the same solid fully disordered, at high temperature, and isn't the crystal's.", "An elastically stable crystal can still have unstable vibrations.", "The remaining notes are on the crystal's structure and ground state.", "The gap in r²SCAN is typically 20 to 30% too narrow, by our tests."], "values": {"bulk_modulus_GPa": 65.2, "shear_modulus_GPa": 33.1, "young_modulus_GPa": 84.9, "poisson_ratio": 0.28, "elastically_stable": true, "elastic_constants_GPa": {"C11": 77.2, "C12": 34.6, "C13": 45.2, "C22": 156, "C23": 56.7, "C33": 109, "C44": 38.9, "C55": 35.9, "C66": 28.1}, "density_g_per_cm3": 3.8, "hydrostatic_bulk_modulus_GPa": 62.0, "bulk_modulus_bounds_GPa": [62.0, 68.4], "shear_modulus_bounds_GPa": [31.9, 34.3], "universal_anisotropy_index": 0.48, "bulk_over_shear_modulus": 1.97, "young_moduli_along_x_y_z_GPa": [57.4, 125, 72.7], "linear_compressibilities_along_x_y_z_per_TPa": [9.44, 2.95, 3.74], "longitudinal_sound_speed_km_per_s": 5.37, "transverse_sound_speed_km_per_s": 2.95, "mean_sound_speed_km_per_s": 3.29, "debye_temperature_K": 418, "minimum_lattice_thermal_conductivity_W_per_m_K": 1.1}, "measured": ["The measured bulk modulus is 64 ± 4 GPa, at room temperature, by Brillouin spectroscopy, on single crystals (Biedermann et al., High Pressure Research, 2017).", "The measured isotropic shear modulus is 31 GPa, at room temperature, by Brillouin spectroscopy, on single crystals (Biedermann et al., High Pressure Research, 2017).", "The measured longitudinal speed of sound is 5.3 ± 0.3 km/s, at room temperature, by Brillouin spectroscopy, on single crystals (Biedermann et al., High Pressure Research, 2017).", "The measured transverse speed of sound is 2.8 km/s, at room temperature, by Brillouin spectroscopy, on single crystals (Biedermann et al., High Pressure Research, 2017).", "The measured elastic constants are C₃₃ = 109.6 GPa, C₄₄ = 33.2 GPa and C₆₆ = 28.6 GPa, at room temperature, by Brillouin spectroscopy, on single crystals (Biedermann et al., High Pressure Research, 2017). In this crystal's measurements the axes have been renamed where needed, so that a, b and c should be those of about 6.02, 5.09 and 8.38 Å. The papers and the calculated cell may name them otherwise.", "The measured elastic constant C₁₁ is 75.4 GPa, at room temperature, by inelastic x-ray scattering, on a twinned crystal (Nguyen-Thanh et al., Journal of Applied Crystallography, 2016). In this crystal's measurements the axes have been renamed where needed, so that a, b and c should be those of about 6.02, 5.09 and 8.38 Å. The papers and the calculated cell may name them otherwise.", "Crystals usually soften as they warm, so a modulus that is measured at room temperature tends to lie below the true one at 0 K.", "Measured: bulk modulus 59 GPa (strontianite (aragonite type), single crystal, 298 K, adiabatic, from single-crystal stiffnesses, Brillouin spectroscopy).", "Measured: bulk modulus 62 GPa (powder, high-pressure X-ray diffraction).", "Measured: density 3.7 g/cm³ (strontianite).", "Measured: density 3.8 g/cm³ (strontianite).", "Measured: density 3.7 g/cm³ (288 to 298 K).", "Measured: shear modulus 32 GPa (strontianite (aragonite type), single crystal, 298 K, aggregate from single-crystal stiffnesses, Brillouin spectroscopy).", "Measured: shear modulus 32 GPa (strontianite (aragonite type), single crystal, 298 K, from single-crystal stiffnesses, Brillouin spectroscopy)."], "structure": {"cell": {"a": 5.992, "b": 5.115, "c": 8.43}, "sites": [["Sr", "4c", 0.2434, 0.25, 0.0837], ["C", "4c", 0.0868, 0.25, 0.7415], ["O", "4c", 0.0962, 0.25, 0.5892], ["O", "8d", 0.0874, 0.0321, 0.8183]], "relaxed_in": "r²SCAN", "starting_structure": "a measured one from the Crystallography Open Database"}, "ground_state": {"method": "r²SCAN", "program": "dft", "energy_above_hull_meV_per_atom": 0, "magnetic_order": "none"}, "run_times": {"this_property": ["r²SCAN relaxation in a fixed cell for the elastic constants, 7 runs (20 atoms, 72 k-points): from 18 s (7 steps) to 36 s (8 steps) on 16 vCPUs, summing to 2.6 min."]}}